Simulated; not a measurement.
{"formula": "LaHfCo10", "space_group": "Pmmm", "property": "magnetic ground state among collinear orders", "method": {"name": "r²SCAN", "program": "dft", "known_error": "On metals of V to Ni other than oxides and halides in our tests, it told rightly whether a magnet has a net moment or is an antiferromagnet in 82 of 96, made strong magnets' net moments 14% too large on average, and gave moments to 13 of 22 that have no magnetic order. Its competing phases and elements may have used any of our builds. Put on one zero, their energies agreed within 0.13 meV per atom in nine of ten, but about one magnetic run in fifty ended in another state."}, "notes": ["The moments are spins alone, and a site's is that within a sphere whose radius is about 0.4 of its atom's shortest bond.", "A label such as Co1 counts that element's sites, in the structure's order.", "The values with spin–orbit coupling rest on a further run, with no atom moved and the spins started along c. All the others leave it out.", "Moments that are too large can reverse the polarisation's sign, as they do in iron.", "r²SCAN puts the magnetic metals Cr, Fe and Co too low in energy beside many of their compounds, so one that has been made can seem unstable, most of all where that element is among its competing phases.", "In our tests r²SCAN made most magnetic metals' net moments too large, a few by over half. A weak moment can be several times too large, and even a large one may not be real."], "caution": "Some of these results are doubtful; see the notes after them.", "values": {"magnetic_order": "ferromagnetic", "kind_of_order_is_decided_in_this_method": true, "net_moment_μB_per_formula_unit": 14.95, "magnetisation_T": 1.06, "site_moments_μB": {"La": -0.26, "Hf": -0.33, "Co1": 1.8, "Co2": 1.74, "Co3": 1.74, "Co4": 1.66, "Co5": 1.83}, "spin_polarisation_at_fermi_level_percent": -57, "with_spin_orbit": {"sizes_of_spin_moments_μB": {"La": 0.26, "Hf": 0.33, "Co": {"from": 1.65, "to": 1.83}}, "net_spin_moment_μB_per_formula_unit": 14.9}, "without_it_on_the_same_k_points": {"sizes_of_spin_moments_μB": {"La": 0.26, "Hf": 0.33, "Co": {"from": 1.66, "to": 1.83}}, "net_spin_moment_μB_per_formula_unit": 14.91}, "list_of_orders": [{"order": "parallel spins", "energy_meV_per_magnetic_atom": 0}, {"order": "spins opposed in none of the Co5–Co5 pairs at 2.35 Å, none of the Co1–Co3 pairs at 2.36 Å, none of the Co1–Co5 pairs at 2.39 Å, all of the Co2–Co5 pairs at 2.54 Å and none of the Co3–Co3 pairs at 2.57 Å", "energy_meV_per_magnetic_atom": 48}, {"order": "spins opposed in none of the Co5–Co5 pairs at 2.35 Å, none of the Co1–Co3 pairs at 2.36 Å, all of the Co1–Co5 pairs at 2.39 Å, none of the Co2–Co5 pairs at 2.54 Å and none of the Co3–Co3 pairs at 2.57 Å", "energy_meV_per_magnetic_atom": 158}, {"order": "spins opposed in all of the Co5–Co5 pairs at 2.35 Å, none of the Co1–Co3 pairs at 2.36 Å, half of the Co1–Co5 pairs at 2.39 Å, half of the Co2–Co5 pairs at 2.54 Å and none of the Co3–Co3 pairs at 2.57 Å", "energy_meV_per_magnetic_atom": 204}]}, "structure": {"cell": {"a": 3.958, "b": 4.847, "c": 8.582}, "sites": [["La", "1a", 0, 0, 0], ["Hf", "1g", 0, 0.5, 0.5], ["Co", "1d", 0.5, 0, 0.5], ["Co", "1f", 0.5, 0.5, 0], ["Co", "2q", 0, 0, 0.3502], ["Co", "2r", 0, 0.5, 0.1962], ["Co", "4v", 0.5, 0.2577, 0.2628]], "relaxed_in": "r²SCAN", "starting_structure": "a calculated one from the Alexandria database"}, "ground_state": {"method": "r²SCAN", "program": "dft", "energy_above_hull_meV_per_atom": 76}, "notes_on_the_results": {"notes": ["By their coarse meshes of k-points, the list's energies can be several meV off.", "The polarisation is averaged over about 0.1 eV, and is negative since it favours the minority spin.", "The opposed moments on La and Hf are too small to count in the order's name, and over 0.5 μB they would make it ferrimagnetic.", "This is the lowest state found from 35 collinear starts. The list's distances and energies, per Co, are from rougher runs with fewer k-points, on the structure relaxed from parallel spins. The list leaves out further states, from +57 up."]}}